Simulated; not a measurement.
{"formula": "CoZnGe", "space_group": "P4_2/mmc", "property": "relaxed structure and formation energy", "method": {"name": "r²SCAN", "program": "dft", "known_error": "On magnetic metals in our tests, it missed measured formation enthalpies by 0.08 eV per atom and volumes by 2% on average. Its competing phases and elements may have used any of our builds. Put on one zero, their energies agreed within 0.13 meV per atom in nine of ten, but about one magnetic run in fifty ended in another state."}, "notes": ["A learned potential took the relaxation's first steps, and DFT finished it. No distortion of lower symmetry was looked for, except any that an order of spins or orbitals brings, so the crystal may be unstable against one.", "The hull is built from a list of measured and predicted phases of these elements, in the same method. Most of those were relaxed by a learned potential and then loosely by DFT, which in a few left the potential's cell as it was.", "In our tests the cohesive energies of 22 transition metals missed by 0.4 eV per atom on average, and a compound carries its elements' errors in proportion.", "The states at the Fermi level are averaged over about 0.1 eV.", "The formation energy is relative to ferromagnetic fcc Co (lower in r²SCAN than its usual form), hcp Zn and diamond Ge.", "r²SCAN puts the magnetic metals Cr, Fe and Co too low in energy beside many of their compounds, so one that has been made can seem unstable, most of all where that element is among its competing phases. In our tests, the formation energies of CoSb, Co₂P, Zr₂Co, HfCo₂, FeGe, FeSi and Cr₃Si lay about 0.1 to 0.2 eV per atom above measured ones, but those of Pt's alloys with Cr or Fe (CrPt₃, FePt, FePt₃ and Fe₃Pt) lay about as far below."], "caution": "Some of these results are doubtful; see the notes after them.", "structure": {"cell": {"a": 4.046, "c": 5.254}, "sites": [["Co", "2e", 0, 0, 0.25], ["Zn", "2c", 0, 0.5, 0], ["Ge", "2d", 0, 0.5, 0.5]], "relaxed_in": "r²SCAN", "before_relaxation": {"source": "a calculated one from the Alexandria database", "space_group": "P4_2/mmc", "cell": {"a": 4.091, "c": 5.324}, "sites": [["Co", "2e", 0, 0, 0.25], ["Zn", "2c", 0, 0.5, 0], ["Ge", "2d", 0, 0.5, 0.5]]}}, "values": {"formation_energy_eV_per_atom": -0.01, "energy_above_hull_meV_per_atom": 73, "cohesive_energy_eV_per_atom": 3.37, "band_gap_eV": 0.0, "states_at_fermi_level_per_eV_per_atom": 0.53, "unenhanced_sommerfeld_coefficient_mJ_per_K2_per_mol_of_atoms": 1.24, "density_g_per_cm3": 7.6, "volume_Å3_per_atom": 14.33, "magnetic_order": "ferromagnetic", "kind_of_order_is_decided_in_this_method": false, "net_moment_μB_per_formula_unit": 0.2, "dimensions_of_bonding": 3, "is_polar": false, "nearest_neighbours_Å": {"Co–Ge": 2.41, "Co–Zn": 2.41}, "neighbours": {"Co": "4 Zn at 2.41 Å, 4 Ge at 2.41 Å and 2 Co at 2.63 Å", "Zn": "4 Co at 2.41 Å and 6 Ge (2 at 2.63 and 4 at 2.86 Å)", "Ge": "4 Co at 2.41 Å and 6 Zn (2 at 2.63 and 4 at 2.86 Å)"}, "shortest_distances_of_other_pairs_Å": {"Zn–Zn": 3.88, "Ge–Ge": 3.88}, "lowest_mixture_of_other_formulas": [{"formula": "CoGe", "space_group": "Pnma", "share_of_atoms": 0.545, "formation_energy_eV_per_atom": -0.104, "structure_is_by_analogy": true}, {"formula": "Co2Zn11", "space_group": "I-43m", "share_of_atoms": 0.394, "formation_energy_eV_per_atom": -0.065, "structure_is_from": "the Materials Project"}, {"formula": "Ge", "share_of_atoms": 0.061}], "energy_above_that_mixture_meV_per_atom": 73}, "notes_on_the_results": {"notes": ["Another structure of this formula, one built by analogy with a form of MgCoGe, in space group P4/nmm, lies 36 meV per atom below the crystal. That structure has a formation energy of −0.046 eV per atom and 13.7 Å³ per atom, and is listed with 6 atoms in its primitive cell. On its own mesh of k-points, that structure's gap is zero in r²SCAN.", "The magnetic order is undecided, since the lowest states are too close to rank with confidence. DFT often gives a metal weak moments that the real one lacks, so this one's may not be real."]}, "run_times": {"relaxation_and_ground_state": ["The learned potential PET-OMat, first guess at the structure, which DFT may not use (6 atoms): 9 s on 4 vCPUs (AMD EPYC).", "r²SCAN single point, 18 runs: from 7 s (6 atoms, 360 k-points, light settings) to 48 s (12 atoms, 216 k-points, spin-polarised, light settings) on 4 vCPUs (Intel Xeon), summing to 7.0 min.", "r²SCAN single point, 2 runs (12 atoms, 576 k-points, spin-polarised): 15 to 22 s each on 16 vCPUs.", "r²SCAN relaxation, 2 runs (spin-polarised): 12 s (6 atoms, 567 k-points, 5 steps) and 33 s (12 atoms, 576 k-points, 4 steps) on 16 vCPUs (Intel Xeon).", "r²SCAN single point with band energies (6 atoms, 1,152 k-points, bands at 224 k-points, spin-polarised): 18 s on 16 vCPUs (Intel Xeon).", "Together these used 55 vCPU-minutes."]}}